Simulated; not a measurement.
{"formula": "Pd6Au5As", "space_group": "Immm", "property": "electric field gradients and quadrupole couplings", "method": {"name": "r²SCAN", "program": "dft", "known_error": "These runs use's own PAW data, which differ from the ground state's."}, "notes": ["The gradients are for atoms at rest. Vzz is the tensor's principal value of largest size. A coupling is the size of eQVzz/h, for the isotope's tabulated quadrupole moment Q (Stone, IAEA, INDC(NDS)-0833, 2021). A site's number counts its element's sites in the structure's order.", "Spin–orbit coupling is left out, which can move the gradients at and beside Au. In our tests it moved some heavy elements' by next to nothing, and Bi's in Bi₂Se₃ by over half."], "caution": "Some of these results are doubtful; see the notes after them.", "values": {"sites": {"Pd1": {"Vzz_1e21_V_per_m2": null}, "Pd2": {"Vzz_1e21_V_per_m2": null}, "Au1": {"Vzz_1e21_V_per_m2": -4.19, "asymmetry": 0.36, "Vzz_axis": "along c", "isotope": "197Au", "quadrupole_coupling_size_MHz": 55.4, "highest_NQR_line_MHz": 28.3}, "Au2": {"Vzz_1e21_V_per_m2": 3.78, "asymmetry": 0.04, "Vzz_axis": "along b", "isotope": "197Au", "quadrupole_coupling_size_MHz": 50.0, "highest_NQR_line_MHz": 25.0}, "Au3": {"Vzz_1e21_V_per_m2": -7.86, "asymmetry": 0.35, "Vzz_axis": "along a", "isotope": "197Au", "quadrupole_coupling_size_MHz": 104, "highest_NQR_line_MHz": 53.0}, "As": {"Vzz_1e21_V_per_m2": 7.22, "asymmetry": 0.1, "isotope": "75As", "quadrupole_coupling_size_MHz": 54.3, "highest_NQR_line_MHz": 27.2}}}, "structure": {"cell": {"a": 4.359, "b": 7.034, "c": 12.641}, "sites": [["Pd", "4g", 0, 0.2943, 0], ["Pd", "8l", 0, 0.2212, 0.3477], ["Au", "2b", 0, 0.5, 0.5], ["Au", "4i", 0, 0, 0.1538], ["Au", "4j", 0.5, 0, 0.3021], ["As", "2c", 0.5, 0.5, 0]], "relaxed_in": "r²SCAN", "starting_structure": "a calculated one from the Alexandria database"}, "ground_state": {"method": "r²SCAN", "program": "dft", "energy_above_hull_meV_per_atom": 3, "magnetic_order": "none"}, "notes_on_the_results": {"notes": ["In 10²¹ V/m², Vzz comes out as −3.3 (asymmetry 0.93) at Pd1 and +5.47 (asymmetry 0.19) at Pd2. That isn't given as a value, since it's what is left of large parts that cancel, on which our codes have disagreed.", "By Löwdin's projections in the DFT code, Au1's d orbitals hold 9.75 electrons, and dxy + dx²−y² − (dxz + dyz)/2 − dz² is 0.00, with z along the axis of Vzz; Au2's d orbitals hold 9.77 electrons, and dxy + dx²−y² − (dxz + dyz)/2 − dz² is −0.01, with z along the axis of Vzz; Au3's d orbitals hold 9.75 electrons, and dxy + dx²−y² − (dxz + dyz)/2 − dz² is +0.01, with z along the axis of Vzz. These counts move charge from anions to cations, so they compare only between sites with like neighbours, and to about 0.03 electron. A positive imbalance makes Vzz more positive, but uneven p orbitals, which aren't counted, often outweigh it.", "The gradient at Au1, Au2 and Au3 is less sure than the known error says. Those of linear gold(I) were 11 to 38% too small, and those of square-planar gold(III) up to 1.9 mm/s off, most of all where the measured one is near zero.", "At As, a coarser mesh of k-points may change the gradient by up to a quarter, or by 0.04 × 10²¹ V/m² where it is small.", "Where the asymmetry is near 1, Vzz's sign and axis say little."]}, "run_times": {"this_property": ["r²SCAN single point with electric field gradients (12 atoms, 1,080 k-points): 75 s on 4 vCPUs (Intel Xeon).", "r²SCAN single point with electric field gradients on a coarser k-mesh as a check (12 atoms, 480 k-points): 84 s on 4 vCPUs (Intel Xeon).", "r²SCAN single point (12 atoms, 480 k-points): 16 s on 16 vCPUs (AMD EPYC).", "Together these used 15 vCPU-minutes."]}}